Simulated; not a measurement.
{"material": "amorphous SiO₂/largely crystalline HfO₂ with an oxide layer of Mg, at 10.9×10¹⁴ cations/cm²", "family": "thinner and thicker dipole layers between amorphous silica and largely crystalline hafnia", "design": {"dopant": "Mg", "codopant": null, "share": 50, "cations": 12}, "added_cations_1e14_per_cm2": {"Mg": 10.88}, "method": "Learned potentials made this structure. NEP89 quenched the two films, and PET-MAD relaxed them, and then, with every mass set to 25 u, melted the middle of the stack at 5000 K, held it at 3200 K for 4.5 ps, cooled it to 1400 K in 9 ps and then to 100 K, and relaxed it. r²SCAN at 500 eV (PAW, Γ point, dipole correction) then relaxed it for up to 12 steps, towards 0.12 eV/Å. Atoms tagged 0 stayed where the potentials put them, and those tagged 2 moved as one body. The undoped stacks' and crystalline oxides' values were calculated beforehand in the DFT code, with the same PAW files. A threshold shift is the vacuum step of a blank, which is the same stack with a layer of HfO₂, less this stack's. The blank's layer has as many cations as this one. What HSE06 adds to the blank is taken from a blank with eight. No cell was tested for whether bonds still join the silica to the hafnia.", "check_against_measurements": "At this dose the method failed its check. With La, Al and Y, mean shifts from the blank were 0.37 V off, where predicting no shift gives 0.29, though the three came out in the measured order. From the stack with no layer, which wasn't the check's zero, they were 0.20 V off. The measured values were interpolated or scaled from other doses, and the other elements and quantities are unchecked at this one. Measured with Mg alone, in other stacks: −0.2 V (Ritzenthaler et al., ICICDT 2015) and −0.5 V (Sato et al., VLSI Symposium 2008), both at unknown doses.", "limits": "There is no silicon channel, gate metal or fixed charge, and the layer was put at the interface by hand. The potentials have no explicit long-range electrostatics. PET-MAD's energies favour large dipoles more than r²SCAN's do, so it probably exaggerates differences between layers. The slab's free faces can set its gap. The melt's height is fixed by an assumed volume for each oxide, which the added thickness mostly repeats.", "note": "This is one small glass. Its step scatters from glass to glass by 0.6 to 1.2 V, depending on the layer, so only the mean of many is a prediction. A state's shares are as the DFT code divides it among the atoms, and another division would give other shares.", "zero_of_the_shifts": "The blank only adds HfO₂ to HfO₂, which should shift nothing, yet its vacuum step lies 0.41 ± 0.05 V from that of the stack with no layer, for an unknown cause. So the zero of these shifts is unsure by about that much, and those from the blank were mostly more negative than the measured ones.", "threshold_shift_of_all_cells_V": {"mean": -0.498, "standard_error": 0.091, "cells": 128, "mean_from_the_stack_with_no_layer": -0.088}, "r2SCAN": {"vacuum_step_hafnia_less_silica_eV": -0.363, "slab_gap_eV": 4.121, "highest_filled_state_shares": {"O": 0.95, "Si": 0.0, "Hf": 0.05, "Mg": 0.0}, "lowest_empty_state_shares": {"O": 0.62, "Si": 0.13, "Hf": 0.1, "Mg": 0.16}, "threshold_shift_V": -1.476, "largest_force_left_eV_per_angstrom": 0.119, "dopants": {"Mg": {"effective_coordination_number": 4.38, "oxygen_bond_angstrom": 2.044, "share_of_its_oxygens_on_Si": 0.48, "share_of_its_oxygens_on_Hf": 0.72}}, "Si_O_Si_bridges": 38, "oxygens_on_one_Si": 20, "O_O_bonds": 0}, "structure_from_the_learned_potentials": {"cell_angstrom": [10.5, 10.5, 29.0], "elements": "O O O O O Si Si O O O O O O O Si O O Si O O O Si Si Si Si O O Si O O O Si O Si O O O O O O O Si O O O Si O Si O O Si Si O O Si O Si O O Si Si O O O Si O Si O O Si O Si O O O O Hf Hf O Hf Hf O O O O O O O O Hf O O Hf Hf O Hf O Hf Hf O O O Hf O Hf Hf O Hf O Hf O O O O Hf O Hf Hf O Hf O Hf O Hf O O O O O O O O O O O O O O O Hf Hf Hf O O O O Mg Mg Mg Mg O O O O O O O Mg Mg Mg O Mg Mg Mg O Mg Mg O", "tags": "000100001100000111100001011101001111100100100110101111101101001110011110211212212211111222212122211111211222112122121222111211122212112221212112111111111111111111111111", "positions_angstrom": [[8.595, 2.858, 5.298], [7.49, 2.323, 7.608], [4.572, 2.184, 7.892], [4.645, 6.685, 12.085], [8.938, 7.068, 8.549], [7.246, 3.088, 6.199], [4.482, 1.883, 6.303], [7.182, 4.684, 6.481], [6.454, 0.324, 14.314], [5.58, 10.311, 8.62], [0.291, 10.341, 7.962], [3.583, 8.041, 5.846], [9.866, 8.601, 6.256], [5.073, 6.066, 6.41], [10.054, 2.414, 5.9], [6.762, 9.295, 16.39], [6.187, 5.154, 14.358], [5.201, 1.342, 9.189], [2.835, 5.178, 10.394], [5.875, 2.416, 5.619], [7.478, 7.368, 6.448], [3.532, 6.531, 6.45], [8.811, 2.454, 8.53], [5.365, 7.993, 11.413], [6.568, 6.095, 6.984], [8.988, 3.732, 9.489], [3.888, 0.554, 10.071], [1.834, 4.632, 11.651], [2.935, 6.519, 7.97], [0.658, 5.603, 9.166], [10.207, 0.818, 5.562], [3.209, 9.513, 6.433], [1.927, 5.79, 12.747], [0.405, 9.061, 11.738], [0.152, 7.514, 11.993], [2.587, 3.25, 11.997], [8.94, 1.141, 9.451], [2.65, 5.409, 5.636], [6.499, 6.269, 8.605], [9.659, 4.892, 14.54], [4.184, 0.282, 6.058], [2.167, 3.931, 6.177], [0.263, 4.366, 11.309], [8.343, 9.506, 8.075], [10.048, 2.59, 7.51], [7.689, 6.769, 9.66], [4.355, 9.493, 15.357], [9.527, 10.202, 8.972], [8.645, 5.838, 10.601], [0.786, 3.398, 5.474], [6.328, 6.508, 15.146], [5.942, 9.428, 14.934], [10.077, 9.558, 10.378], [4.335, 8.27, 10.078], [9.792, 3.269, 14.391], [2.064, 4.099, 7.811], [4.206, 9.625, 9.211], [5.118, 6.585, 16.262], [1.741, 9.798, 5.838], [2.363, 2.817, 13.582], [8.673, 8.107, 7.28], [3.147, 9.31, 8.036], [10.49, 9.893, 13.129], [5.109, 9.333, 12.259], [0.053, 9.495, 14.708], [3.262, 2.797, 5.772], [2.335, 5.307, 8.882], [6.858, 7.706, 10.716], [6.194, 2.101, 10.135], [9.93, 4.97, 10.041], [2.049, 9.231, 11.629], [0.245, 10.005, 6.372], [3.956, 2.731, 23.636], [5.032, 2.78, 20.014], [8.14, 0.108, 18.269], [1.515, 2.73, 23.696], [9.341, 1.115, 19.624], [2.664, 4.48, 23.271], [9.164, 7.98, 21.682], [1.176, 9.668, 18.289], [0.076, 6.229, 22.172], [9.205, 9.735, 23.632], [5.178, 6.208, 19.912], [2.607, 6.159, 19.859], [4.955, 4.384, 17.89], [4.905, 8.163, 18.153], [10.48, 2.778, 19.927], [9.204, 2.734, 23.634], [6.763, 2.732, 23.689], [2.663, 0.98, 23.27], [6.444, 0.982, 21.871], [7.913, 2.532, 19.517], [7.91, 4.482, 23.263], [3.804, 0.943, 19.507], [1.514, 9.728, 23.695], [0.077, 2.732, 22.166], [9.167, 0.988, 21.678], [3.095, 0.762, 15.728], [0.967, 3.025, 17.848], [7.51, 4.837, 18.335], [7.696, 6.497, 16.132], [5.171, 9.753, 20.083], [2.663, 7.979, 23.272], [2.895, 1.258, 13.652], [3.6, 4.408, 19.489], [5.326, 6.232, 22.162], [6.44, 4.482, 21.872], [7.911, 7.981, 23.264], [5.727, 2.995, 12.922], [8.69, 8.319, 16.516], [3.916, 0.982, 21.684], [2.248, 7.897, 17.902], [6.764, 6.232, 23.687], [3.957, 9.734, 23.641], [6.152, 6.297, 18.15], [3.915, 7.986, 21.685], [3.54, 7.913, 19.658], [7.913, 0.982, 23.261], [1.192, 0.981, 21.88], [0.079, 9.73, 22.165], [10.235, 6.252, 20.029], [6.413, 2.91, 18.332], [2.584, 2.565, 19.251], [5.326, 2.732, 22.163], [8.428, 2.632, 13.669], [2.352, 4.621, 17.778], [10.248, 4.636, 17.862], [1.19, 4.482, 21.885], [1.516, 6.229, 23.702], [3.959, 6.232, 23.638], [10.323, 9.755, 19.98], [6.764, 9.733, 23.69], [10.122, 7.894, 14.948], [2.51, 9.702, 19.869], [9.161, 4.488, 21.679], [3.912, 4.486, 21.682], [9.205, 6.231, 23.643], [2.922, 0.2, 17.685], [1.192, 7.976, 21.883], [6.353, 9.685, 18.412], [5.325, 9.733, 22.166], [6.367, 2.284, 14.647], [10.14, 8.268, 17.812], [6.442, 7.983, 21.873], [7.307, 2.607, 16.504], [0.126, 1.016, 17.957], [8.896, 1.211, 16.613], [4.73, 4.767, 13.111], [8.803, 4.637, 16.518], [7.148, 2.577, 11.721], [6.376, 7.946, 14.326], [4.685, 2.096, 15.732], [0.733, 2.862, 13.729], [1.414, 9.9, 15.52], [9.274, 10.097, 15.575], [2.098, 2.392, 16.283], [5.457, 1.011, 18.212], [3.739, 8.043, 16.581], [1.068, 6.125, 18.526], [2.711, 7.328, 11.75], [9.855, 2.795, 15.975], [9.188, 4.49, 19.646], [3.577, 3.813, 16.289], [9.294, 7.924, 19.687], [7.548, 7.861, 18.545], [3.523, 0.035, 12.075], [0.039, 6.383, 13.567], [3.255, 3.95, 14.338]]}, "structure_after_r2SCAN": {"cell_angstrom": [10.5, 10.5, 29.0], "elements": "O O O O O Si Si O O O O O O O Si O O Si O O O Si Si Si Si O O Si O O O Si O Si O O O O O O O Si O O O Si O Si O O Si Si O O Si O Si O O Si Si O O O Si O Si O O Si O Si O O O O Hf Hf O Hf Hf O O O O O O O O Hf O O Hf Hf O Hf O Hf Hf O O O Hf O Hf Hf O Hf O Hf O O O O Hf O Hf Hf O Hf O Hf O Hf O O O O O O O O O O O O O O O Hf Hf Hf O O O O Mg Mg Mg Mg O O O O O O O Mg Mg Mg O Mg Mg Mg O Mg Mg O", "tags": "000100001100000111100001011101001111100100100110101111101101001110011110211212212211111222212122211111211222112122121222111211122212112221212112111111111111111111111111", "positions_angstrom": [[8.595, 2.858, 5.298], [7.49, 2.323, 7.608], [4.572, 2.184, 7.892], [4.769, 6.578, 11.926], [8.938, 7.068, 8.549], [7.246, 3.088, 6.199], [4.482, 1.883, 6.303], [7.182, 4.684, 6.481], [6.836, 0.174, 13.907], [5.632, 10.307, 8.475], [0.291, 10.341, 7.962], [3.583, 8.041, 5.846], [9.866, 8.601, 6.256], [5.073, 6.066, 6.41], [10.054, 2.414, 5.9], [7.072, 9.176, 15.995], [6.639, 5.073, 13.912], [5.286, 1.317, 9.123], [2.85, 5.279, 10.381], [5.875, 2.416, 5.619], [7.478, 7.368, 6.448], [3.532, 6.531, 6.45], [8.811, 2.454, 8.53], [5.472, 7.921, 11.333], [6.568, 6.095, 6.984], [9.01, 3.663, 9.578], [4.021, 0.514, 10.019], [1.943, 4.565, 11.634], [2.935, 6.519, 7.97], [0.648, 5.568, 9.127], [10.207, 0.818, 5.562], [3.209, 9.513, 6.433], [2.063, 5.678, 12.766], [0.6, 8.948, 11.522], [0.415, 7.378, 11.74], [2.798, 3.203, 11.743], [8.958, 1.14, 9.462], [2.65, 5.409, 5.636], [6.499, 6.269, 8.605], [9.884, 4.744, 14.283], [4.184, 0.282, 6.058], [2.167, 3.931, 6.177], [0.359, 4.339, 11.293], [8.343, 9.506, 8.075], [10.048, 2.59, 7.51], [7.73, 6.736, 9.644], [4.693, 9.358, 14.997], [9.527, 10.202, 8.972], [8.679, 5.794, 10.584], [0.786, 3.398, 5.474], [6.706, 6.397, 14.748], [6.266, 9.296, 14.512], [10.116, 9.5, 10.312], [4.529, 8.245, 9.96], [10.093, 3.138, 14.1], [2.064, 4.099, 7.811], [4.302, 9.598, 9.131], [5.459, 6.424, 15.825], [1.741, 9.798, 5.838], [2.684, 2.717, 13.335], [8.673, 8.107, 7.28], [3.147, 9.31, 8.036], [10.782, 9.781, 12.912], [5.198, 9.22, 12.23], [0.384, 9.35, 14.47], [3.262, 2.797, 5.772], [2.335, 5.307, 8.882], [6.988, 7.71, 10.699], [6.346, 2.054, 10.002], [9.979, 4.938, 10.062], [2.228, 9.112, 11.334], [0.245, 10.005, 6.372], [4.338, 2.588, 23.249], [5.426, 2.654, 19.631], [8.531, -0.121, 17.896], [1.897, 2.587, 23.309], [9.734, 0.95, 19.245], [3.046, 4.336, 22.884], [9.546, 7.836, 21.295], [1.551, 9.508, 17.922], [0.458, 6.086, 21.785], [9.587, 9.591, 23.245], [5.554, 6.061, 19.514], [2.984, 6.026, 19.485], [5.326, 4.255, 17.493], [5.277, 8.005, 17.749], [10.862, 2.624, 19.545], [9.586, 2.59, 23.248], [7.145, 2.588, 23.302], [3.045, 0.836, 22.883], [6.826, 0.839, 21.484], [8.316, 2.357, 19.065], [8.292, 4.338, 22.876], [4.175, 0.801, 19.14], [1.896, 9.584, 23.308], [0.459, 2.588, 21.779], [9.549, 0.844, 21.291], [3.469, 0.617, 15.416], [1.329, 2.889, 17.495], [7.88, 4.702, 17.974], [8.015, 6.399, 15.804], [5.537, 9.598, 19.69], [3.045, 7.835, 22.885], [3.159, 1.152, 13.371], [3.978, 4.287, 19.123], [5.708, 6.088, 21.775], [6.822, 4.339, 21.485], [8.293, 7.837, 22.877], [6.076, 2.877, 12.636], [9.004, 8.22, 16.253], [4.298, 0.839, 21.297], [2.63, 7.756, 17.524], [7.146, 6.089, 23.301], [4.339, 9.591, 23.255], [6.51, 6.151, 17.734], [4.297, 7.842, 21.298], [3.925, 7.77, 19.277], [8.295, 0.839, 22.875], [1.574, 0.837, 21.493], [0.461, 9.586, 21.778], [10.616, 6.106, 19.648], [6.772, 2.779, 17.964], [2.977, 2.43, 18.881], [5.708, 2.588, 21.776], [8.779, 2.481, 13.324], [2.721, 4.479, 17.425], [10.618, 4.489, 17.497], [1.572, 4.339, 21.498], [1.898, 6.086, 23.316], [4.341, 6.088, 23.252], [10.711, 9.604, 19.605], [7.146, 9.589, 23.303], [10.423, 7.764, 14.676], [2.883, 9.551, 19.501], [9.543, 4.344, 21.292], [4.294, 4.342, 21.295], [9.587, 6.087, 23.256], [3.298, 0.076, 17.344], [1.574, 7.832, 21.496], [6.69, 9.546, 18.011], [5.707, 9.589, 21.779], [6.727, 2.106, 14.306], [10.519, 8.103, 17.473], [6.824, 7.839, 21.486], [7.663, 2.487, 16.133], [0.508, 0.864, 17.587], [9.241, 1.08, 16.304], [5.093, 4.633, 12.823], [9.122, 4.483, 16.215], [7.551, 2.506, 11.453], [6.751, 7.825, 13.925], [5.049, 1.925, 15.386], [1.06, 2.812, 13.463], [1.773, 9.719, 15.242], [9.622, 9.976, 15.308], [2.463, 2.259, 15.911], [5.829, 0.877, 17.834], [4.098, 7.868, 16.179], [1.435, 5.999, 18.138], [2.792, 7.174, 11.619], [10.202, 2.632, 15.659], [9.575, 4.352, 19.272], [3.95, 3.673, 15.971], [9.662, 7.773, 19.32], [7.909, 7.723, 18.166], [3.647, -0.099, 11.917], [0.197, 6.274, 13.366], [3.646, 3.827, 14.031]]}, "run_times": ["melt and quench of 2 cells with the learned potential PET-MAD, 64 runs (168 atoms): 2,048 to 5,435 s each on 4 vCPUs (AMD EPYC, Intel Xeon).", "r²SCAN relaxation, 128 runs (168 atoms): 111 to 1,016 s each on 16 vCPUs (AMD EPYC, Intel Xeon).", "HSE06 single point, 4 runs (168 atoms): 385 to 671 s each on 16 vCPUs (AMD EPYC, Intel Xeon)."]}